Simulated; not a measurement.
{"formula": "Y2As", "space_group": "Pnma", "property": "optical response and colour of a metal", "method": {"name": "r²SCAN+rVV10", "program": "dft", "known_error": "In our tests on 21 metals, its reflectance near 633 nm missed the measured one by 4 percentage points in the median, but by 19 to 28 in copper, TiN and AuAl₂, and in an earlier test by 38 in VN."}, "notes": ["The spectrum is that of independent particles, without local fields or spin–orbit coupling. The free electrons' damping isn't calculated, but taken as 0.1 eV. The transitions between bands are smeared by 0.1 eV, and their lifetimes, which would smooth peaks and dips, are left out.", "A reflectance is a flat surface's at normal incidence, and the colour is that of its mirror reflection in daylight. They and ε are means over polarisations. The film is free-standing and has that mean ε, and the sunlight is AM1.5G. The sphere is far smaller than the wavelength, and a value for a range is a mean over photon energy. The dip is the lowest clear local minimum from 390 to 750 nm, and its place is only rough.", "The lowest plasmon is taken as the first energy at which ε₁ rises through zero with an ε₂ under 2, or under 5 if that zero is sharp. The strongest peak of energy loss can lie far higher. Over 8 eV ε₁ often grazes zero, so the plasmon can be many eV wide, and another zero could have counted. Its energy hasn't been tested against measurement."], "structure": {"cell": {"a": 7.599, "b": 3.933, "c": 10.375}, "sites": [["Y", "4c", 0.0238, 0.25, 0.196], ["Y", "4c", 0.3247, 0.25, 0.9556], ["As", "4c", 0.1815, 0.25, 0.6724]], "relaxed_in": "r²SCAN+rVV10", "starting_structure": "a calculated one from the Alexandria database"}, "values": {"unscreened_plasma_energy_of_free_electrons_eV": 2.24, "polarisation_of_plasmon_and_onset": "none, as they are those of the mean ε", "lowest_plasmon_eV": 14.9, "interband_onset_eV": null, "reflectance_percent": {"450 nm": 38, "550 nm": 33, "633 nm": 41, "650 nm": 41}, "permittivity_at_633_nm": {"ε1": 3.2, "ε2": 11}, "dip_in_reflectance": {"wavelength_nm": 530, "reflectance_percent": 33}, "interband_ε2": {"0.5 eV": 28, "0.75 eV": 25, "1 eV": 28, "1.25 eV": 20, "1.5 eV": 13, "2 eV": 11, "3 eV": 11, "5 eV": 8.2}, "colour_CIELAB": {"L*": 66, "a*": 8, "b*": -2, "C*": 9}, "sunlight_absorbed_by_an_opaque_piece_percent": 55, "daylight_through_a_10_nm_film_percent": 43, "width_of_hyperbolic_range_eV": 0.0, "absorption_of_a_small_sphere_in_water_um2_per_um3": {"400 to 700 nm": 17, "700 to 1350 nm": 7.8}, "mean_interband_ε2_from_800_to_2500_nm": 23}, "ground_state": {"method": "r²SCAN+rVV10", "program": "dft", "energy_above_hull_meV_per_atom": 83, "magnetic_order": "none"}, "notes_on_the_results": {"notes": ["The mean ε₁ first rises through zero at 0.48 eV, but with an ε₂ of 33 that is too damped to count as a plasmon. The lowest zero that is sharp, or has little loss, is the plasmon at 14.90 eV.", "Up to 8 eV, the mean ε₂ of the transitions between bands has a local peak of 11 at 2.9 eV. It is already over 1 at 0.3 eV, the lowest energy that is looked at, so no onset is given. A clear window, in which it stays under 1 just above the plasmon, is looked for only where the plasmon lies under 5 eV.", "At 633 nm, by axis, ε is −0.69 + 9.3i along a, 8.4 + 12i along b and 1.8 + 12i along c. Depending on the polarisation, it reflects 43% along a, 39% along b and 42% along c, a contrast of 4 points.", "Between 0.5 and 5 eV, a small sphere of it in water absorbs with its most prominent peak at 2.16 eV, where its cross-section for each volume is 19 μm² per μm³ and ε is 0.86 + 6.2i for the polarisation that absorbs most. By 5 eV that cross-section has risen further, to 50. The sphere's plasmon needs ε₁ near −3.5 and a small ε₂.", "From 1.05 eV to 2.09 eV, ε₁ is negative for one polarisation and positive for another, and that is the widest of several such stretches. But to count as hyperbolic it has to be larger in size than ε₂ in both, and no such range is 0.05 eV wide. Within that stretch it comes nearest at 1.44 eV, where ε is −3.8 + 17i along a, 3.4 + 12i along b and −3.6 + 16i along c."]}, "run_times": {"this_property": ["r²SCAN+rVV10 single point with independent-particle optics (12 atoms, 192 k-points, 96-point k-mesh for the optics, 202 bands, k·p interpolation between the k-points): 34 s on 16 vCPUs (AMD EPYC)."]}}